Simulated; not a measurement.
{"formula": "ThP2O6F2", "space_group": "P-3m1", "property": "orbital make-up of the electronic states", "method": {"name": "r²SCAN+rVV10, with Löwdin's projections of the states", "program": "our DFT code", "known_error": "In our tests on 61 crystals, our DFT code and VASP agreed within 0.05 eV on a centre and 1 point on a share nine times in ten, but another choice of orbitals often changes a share by 10 to 60% of itself, and typically moves a centre by 0.1 eV, or by 0.3 for an early metal's d and 0.7 for a metal's p."}, "notes": ["Our DFT code projects the states on free atoms' orbitals, made orthogonal by Löwdin's method, and our own script averages over energy, so counts and shares are approximate.", "A shell's centre is the mean energy of the middle 80% of its filled states, over all its element's atoms, and its marks are the means around their 10% and 90% points. Its count includes its share of the bonds, so a formally empty shell has one too.", "What a shell has below the lowest energy that is counted, as in the 2s bands of N, O and F, is left out, so its count can be short.", "Energies are from the valence-band top, and states are counted down to −12 eV. A shell may have gaps between its marks, so its centre is a mean and needn't be a level. Weight in a distant band can pull a mark far out, and the centre too.", "The shares of the highest filled and the lowest empty state are means over any states that are degenerate with them. Those within 0.3 eV can differ, since a flatter band nearby can outweigh that state.", "In reality the 5f states of Th are much changed by spin–orbit coupling and by correlation, which are left out, so their figures are only a rough guide.", "The rest of the states lies in shells that aren't named, such as most elements' outer s, or in no orbital, as between the atoms. Most metals' empty p shells aren't projected on, so their neighbours' counts and shares take in part of that weight.", "The d shell of Th is wide enough to take in part of the neighbours' states, so its weight in the filled states can be too high.", "The f shell of Th is empty in the free atom, so its count is mixed in from other states, and its weight in the filled states depends much on the projection.", "r²SCAN puts the empty f levels of Th too low, so their share of the lowest empty states can be too high.", "These states are calculated without spin–orbit coupling, which would split Th 5f and Th 6d.", "The remaining notes are on the crystal's structure and ground state.", "The gap in r²SCAN+rVV10 is typically 20 to 30% too narrow, by our tests."], "caution": "The crystal's structure or ground state is in some doubt; see the notes after the results.", "values": {"filled_shells": {"Th 6d": {"electrons_per_atom": 1.3, "centre_eV": -3.73, "lower_mark_eV": -7.1, "upper_mark_eV": -1.2}, "Th 5f": {"electrons_per_atom": 0.6, "centre_eV": -2.59, "lower_mark_eV": -5.2, "upper_mark_eV": -0.7}, "P 3p": {"electrons_per_atom": 1.0, "centre_eV": -4.96, "lower_mark_eV": -6.6, "upper_mark_eV": -2.3}, "O 2p": {"electrons_per_atom": 4.9, "centre_eV": -2.4, "lower_mark_eV": -5.7, "upper_mark_eV": -0.6}, "F 2p": {"electrons_per_atom": 5.5, "centre_eV": -4.83, "lower_mark_eV": -7.8, "upper_mark_eV": -2.4}}, "shares_within_0.3_eV_of_the_valence_band_top_percent": {"O 2p": 98, "Th 5f": 1, "the rest": 1}, "shares_within_0.3_eV_of_the_conduction_band_bottom_percent": {"Th 5f": 93, "Th 6d": 3, "P 3p": 1, "the rest": 2}, "shares_of_the_highest_filled_state_percent": {"O 2p": 100}, "shares_of_the_lowest_empty_state_percent": {"Th 5f": 94, "P 3p": 2, "the rest": 3}}, "structure": {"cell": {"a": 5.881, "c": 5.13}, "sites": [["Th", "1a", 0, 0, 0], ["P", "2d", "1/3", "2/3", 0.3189], ["O", "6i", 0.1901, 0.8099, 0.2415], ["F", "2d", "1/3", "2/3", 0.6228]], "relaxed_in": "r²SCAN+rVV10", "starting_structure": "a calculated one, made by putting other elements into a structure from the Materials Project or the Crystallography Open Database and relaxing it with the learned potential PET-OMat"}, "ground_state": {"method": "r²SCAN+rVV10", "program": "our DFT code", "energy_above_hull_meV_per_atom": 31, "magnetic_order": "none"}, "notes_on_the_results": {"notes": ["The remaining notes are on the crystal's structure and ground state.", "The crystal's relaxation moved far from the starting structure."]}, "run_times": {"this_property": ["Our DFT code, r²SCAN+rVV10 single point with density of states (11 atoms, 5×5×5 k-mesh, 11×11×11 k-mesh for the density of states): 15 s on 16 vCPUs (Intel Xeon)."]}}